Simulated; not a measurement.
{"formula": "BN", "space_group": "P6_3/mmc", "property": "surface energy and band edges", "of": {"face": "(0 0 0 1)", "termination": "BN, with BN at 3.26 Å beneath it as cut"}, "method": {"name": "r²SCAN+rVV10 on a slab, with HSE06 for the band edges that are marked so", "program": "dft", "known_error": "In our tests on ten faces, ionisation energies were on average 0.4 eV off in HSE06 and 0.8 in r²SCAN, and up to 1.1 and 1.7 too low (MgO), and seven faces' affinities 0.3 and 0.4 eV off on average, and up to 0.9 and 1.2; the surface energy is untested."}, "notes": ["Layers, chains or molecules can stay where the learned potential left them, with forces under the limit, so the outer atoms' moves are unsure.", "The cut breaks no bond between nearest neighbours.", "The slab is bare and stoichiometric. A learned potential (PET-OMat) chose its cut and starting positions, from which r²SCAN+rVV10 relaxed it, with its middle held. A reconstruction may have been missed.", "The remaining notes are on the crystal's structure and ground state.", "The gap in r²SCAN+rVV10 is typically 20 to 30% too narrow, by our tests."], "structure": {"cell": {"a": 2.501, "c": 6.525}, "sites": [["B", "2c", "1/3", "2/3", 0.25], ["N", "2d", "1/3", "2/3", 0.75]], "relaxed_in": "r²SCAN+rVV10", "starting_structure": "a measured one from the Crystallography Open Database", "slab": {"atoms": 12, "thickness_A": 19.6, "surface_cell": {"a": 2.5, "b": 2.5, "gamma": 120.0}}}, "values": {"surface_energy_J_per_m2": 0.2, "cleavage_energy_meV_per_A2": 25.5, "ionisation_energy_eV": 6.07, "electron_affinity_eV": 1.35, "ionisation_energy_hse06_eV": 6.6, "electron_affinity_hse06_eV": 1.08, "gap_at_face_eV": 4.72, "tensile_surface_stress_averaged_over_directions_N_per_m": 0.1, "outer_atoms_move_out_from_slab_middle_A": {"B": 0.02, "N": 0.02}}, "measured": ["Measured on BN (cubic, F-43m): electron affinity -0.3 eV."], "ground_state": {"method": "r²SCAN+rVV10", "program": "dft", "energy_above_hull_meV_per_atom": 0, "magnetic_order": "none"}, "run_times": {"this_property": ["The learned potential PET-OMat, first guess at the structure, which DFT may not use (4 atoms): 8 s on 4 vCPUs (AMD EPYC).", "The learned potential PET-OMat, screening and relaxations of candidate slabs (at most 128 atoms, 13 faces): 5.7 min on 16 vCPUs (AMD EPYC).", "r²SCAN+rVV10 relaxation in a fixed cell, 2 runs (49 k-points, cell with vacuum): 9 s (12 atoms, 2 steps) and 11 s (8 atoms, 3 steps) on 4 vCPUs (Intel Xeon).", "r²SCAN+rVV10 single point, 4 runs: from 1 s (4 atoms, 256 k-points) to 7 s (12 atoms, 64 k-points, cell with vacuum) on 4 vCPUs, summing to 17 s.", "r²SCAN+rVV10 single point with band energies, 3 runs: from 2 s (4 atoms, 192 k-points, bands at 1 k-point) to 7 s (12 atoms, 64 k-points, bands at 32 k-points, cell with vacuum) on 4 vCPUs (Intel Xeon), summing to 11 s.", "HSE06 single point with band energies (4 atoms, 192 k-points, bands at 4 k-points): 6 s on 16 vCPUs (Intel Xeon).", "HSE06 single point (8 atoms, 25 k-points, cell with vacuum): 4 s on 16 vCPUs (AMD EPYC).", "Together these used 98 vCPU-minutes."]}}